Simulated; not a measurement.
{"formula": "V2WSe2S4", "space_group": "P3m1", "property": "relaxed structure and formation energy", "method": {"name": "r²SCAN+rVV10", "program": "dft", "known_error": "On layered crystals in our tests, it missed measured formation enthalpies by 0.08 eV per atom and volumes by 1.9% on average. Its competing phases and elements may have used one too. Put on one zero, their energies agreed within 0.13 meV per atom in nine of ten, but about one magnetic run in fifty ended in another state."}, "notes": ["A learned potential took the relaxation's first steps, and DFT finished it. No distortion of lower symmetry was looked for, except any that an order of spins or orbitals brings, so the crystal may be unstable against one.", "The values with spin–orbit coupling rest on a further run, with no atom moved and the spins started along c. All the others leave it out.", "The hull is built from a list of measured and predicted phases of these elements, in the same method. Most of those were relaxed by a learned potential and then loosely by DFT, which in a few left the potential's cell as it was.", "In our tests the cohesive energies of 22 transition metals missed by 0.4 eV per atom on average, and a compound carries its elements' errors in proportion.", "A label such as V1 counts that element's sites, in the structure's order.", "The formation energy is relative to bcc V, bcc W, trigonal Se and orthorhombic S₈.", "Our list of phases has no other structure of this formula, so none was compared.", "r²SCAN+rVV10 can give a metal moments that are too large, or that the real one lacks, and can choose the wrong order."], "caution": "Some of these results are doubtful; see the notes after them.", "structure": {"cell": {"a": 3.221, "c": 19.289}, "sites": [["V", "1a", 0, 0, 0], ["V", "1b", "1/3", "2/3", 0.314], ["W", "1a", 0, 0, 0.6424], ["Se", "1b", "1/3", "2/3", 0.5544], ["Se", "1b", "1/3", "2/3", 0.7303], ["S", "1a", 0, 0, 0.2378], ["S", "1a", 0, 0, 0.3902], ["S", "1b", "1/3", "2/3", 0.0762], ["S", "1b", "1/3", "2/3", 0.9238]], "relaxed_in": "r²SCAN+rVV10", "before_relaxation": {"source": "a calculated one from the Alexandria database", "space_group": "P3m1", "cell": {"a": 3.234, "c": 20.618}, "sites": [["V", "1a", 0, 0, 0], ["V", "1b", "1/3", "2/3", 0.3141], ["W", "1a", 0, 0, 0.6441], ["Se", "1b", "1/3", "2/3", 0.5608], ["Se", "1b", "1/3", "2/3", 0.7274], ["S", "1a", 0, 0, 0.2427], ["S", "1a", 0, 0, 0.3858], ["S", "1b", "1/3", "2/3", 0.0714], ["S", "1b", "1/3", "2/3", 0.9283]]}}, "values": {"formation_energy_eV_per_atom": -0.888, "energy_above_hull_meV_per_atom": 76, "cohesive_energy_eV_per_atom": 4.89, "band_gap_eV": 0.0, "states_at_fermi_level_per_eV_per_atom": 0.18, "unenhanced_sommerfeld_coefficient_mJ_per_K2_per_mol_of_atoms": 0.43, "density_g_per_cm3": 5.48, "volume_Å3_per_atom": 19.25, "magnetic_order": "ferromagnetic", "kind_of_order_is_decided_in_this_method": false, "net_moment_μB_per_formula_unit": 1.96, "formation_energy_with_spin_orbit_eV_per_atom": -0.88, "band_gap_with_spin_orbit_eV": 0.0, "states_at_fermi_level_with_spin_orbit_per_eV_per_atom": 0.17, "dimensions_of_bonding": 2, "is_polar": true, "nearest_neighbours_Å": {"V–S": 2.37, "W–Se": 2.52}, "neighbours": {"V1 and V2": "6 S at 2.37 Å and 6 V at 3.22 Å [VS₆ trigonal prism]", "W": "6 Se at 2.52 Å and 6 W at 3.22 Å [WSe₆ trigonal prism]", "Se1 and Se2": "3 W at 2.52 Å", "S1, S2, S3 and S4": "3 V at 2.37 Å"}, "lowest_mixture_of_other_formulas": [{"formula": "V3S4", "space_group": "C2/m", "share_of_atoms": 0.389, "formation_energy_eV_per_atom": -1.323, "structure_is_from": "the Materials Project"}, {"formula": "WS2", "space_group": "P6_3/mmc", "share_of_atoms": 0.333, "formation_energy_eV_per_atom": -0.916, "structure_is_from": "the Materials Project"}, {"formula": "V2Se9", "space_group": "C2/c", "share_of_atoms": 0.253, "formation_energy_eV_per_atom": -0.471, "structure_is_from": "the Materials Project"}, {"formula": "V5Se8", "space_group": "C2/m", "share_of_atoms": 0.025, "formation_energy_eV_per_atom": -0.987, "structure_is_from": "the Materials Project"}], "energy_above_that_mixture_meV_per_atom": 76}, "notes_on_the_results": {"notes": ["The states at the Fermi level are averaged over about 0.1 eV. Its bands overlap so little that this average may be what gives it most of them, so they and the Sommerfeld coefficient are only rough.", "Through its 6 S, each V shares edges with 6 V. Through its 6 Se, W shares edges with 6 W.", "The strongest bonds, judged by their lengths, form layers, and the shortest contact between those is S–S at 3.63 Å.", "The magnetic order is undecided, since the lowest states are too close to rank with confidence.", "It has no gap, as the valence and conduction bands overlap, by at least 0.12 eV.", "With spin–orbit coupling it has no gap, as the valence and conduction bands, of both spins together, overlap by at least 0.12 eV. Without it there is none, as they overlap by at least 0.11 eV. The two overlaps come from different k-points, so a change in them needn't all be the coupling's.", "Its bands, in r²SCAN+rVV10, touch or overlap only slightly, and that functional can close a real gap."]}, "run_times": {"relaxation_and_ground_state": ["The learned potential PET-OMat, first guess at the structure, which DFT may not use (9 atoms): 10 s on 4 vCPUs (AMD EPYC).", "r²SCAN+rVV10 single point, 5 runs (9 atoms): from 14 s (242 k-points, light settings) to 23 s (288 k-points, spin-polarised, light settings) on 4 vCPUs (AMD EPYC), summing to 95 s.", "r²SCAN+rVV10 single point, 10 runs (spin-polarised, light settings): from 12 s (18 atoms, 121 k-points) to 1.7 min (36 atoms, 144 k-points) on 16 vCPUs (AMD EPYC), summing to 7.0 min.", "r²SCAN+rVV10 relaxation, 6 runs (spin-polarised): from 13 s (9 atoms, 288 k-points, 2 steps) to 34 s (18 atoms, 450 k-points, 2 steps) on 16 vCPUs (AMD EPYC), summing to 2.3 min.", "r²SCAN+rVV10 single point with band energies, 3 runs (9 atoms, 900 k-points, spin-polarised): from 22 s (bands at 34 k-points) to 44 s (bands at 502 k-points) on 16 vCPUs (AMD EPYC), summing to 99 s.", "r²SCAN+rVV10 single point with density of states (9 atoms, 144 k-points, 1,152-point k-mesh for the density of states, spin-polarised): 14 s on 16 vCPUs (AMD EPYC).", "r²SCAN+rVV10+SOC single point with density of states (9 atoms, 144 k-points, 1,152-point k-mesh for the density of states): 3.5 min on 16 vCPUs (AMD EPYC).", "r²SCAN+rVV10+SOC single point with band energies (9 atoms, 144 k-points, bands at 15 k-points): 2.1 min on 16 vCPUs (AMD EPYC).", "Together these used 4.6 vCPU-hours."]}}